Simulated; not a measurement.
{"formula": "LiPmSe2", "space_group": "R-3m", "property": "orbital make-up of the electronic states", "method": {"name": "r²SCAN, with Löwdin's projections of the states", "program": "our DFT code", "known_error": "In our tests on 61 crystals, our DFT code and VASP agreed within 0.05 eV on a centre and 1 point on a share nine times in ten, but another choice of orbitals often changes a share by 10 to 60% of itself, and typically moves a centre by 0.1 eV, or by 0.3 for an early metal's d and 0.7 for a metal's p."}, "notes": ["Our DFT code projects the states on free atoms' orbitals, made orthogonal by Löwdin's method, and our own script averages over energy, so counts and shares are approximate.", "A shell's centre is the mean energy of the middle 80% of its filled states, over all its element's atoms, and its marks are the means around their 10% and 90% points. Its count includes its share of the bonds, so a formally empty shell has one too.", "Energies are from the valence-band top, and states are counted down to −17 eV. A shell may have gaps between its marks, so its centre is a mean and needn't be a level. Weight in a distant band can pull a mark far out, and the centre too.", "The shares of the highest filled and the lowest empty state are means over any states that are degenerate with them. Those within 0.3 eV can differ, since a flatter band nearby can outweigh that state.", "The rest of the states lies in shells that aren't named, such as most elements' outer s, or in no orbital, as between the atoms. Most metals' empty p shells aren't projected on, so their neighbours' counts and shares take in part of that weight.", "The d shell of Pm is wide enough to take in part of the neighbours' states, so its weight in the filled states can be too high.", "These states are calculated without spin–orbit coupling, which would split Se 4p.", "The remaining notes are on the crystal's structure and ground state.", "Pm is calculated as trivalent, with its 4f electrons held in the core, so their moment and levels are left out. Its PAW file is pslibrary's, regenerated with an added f projector that was set by agreement with VASP.", "The gap in r²SCAN is typically 20 to 30% too narrow, by our tests."], "caution": "The crystal's structure or ground state is in some doubt; see the notes after the results.", "values": {"filled_shells": {"Pm 5d": {"electrons_per_atom": 1.8, "centre_eV": null, "lower_mark_eV": null, "upper_mark_eV": -1.1}, "Se 4p": {"electrons_per_atom": 4.8, "centre_eV": -1.78, "lower_mark_eV": -3.0, "upper_mark_eV": -0.7}}, "shares_within_0.3_eV_of_the_valence_band_top_percent": {"Se 4p": 96, "Pm 5d": 2, "the rest": 2}, "shares_within_0.3_eV_of_the_conduction_band_bottom_percent": {"Pm 5d": 83, "Se 4p": 10, "the rest": 7}, "shares_of_the_highest_filled_state_percent": {"Se 4p": 97, "the rest": 3}, "shares_of_the_lowest_empty_state_percent": {"Pm 5d": 85, "Se 4p": 8, "the rest": 7}}, "structure": {"cell": {"a": 4.17, "c": 19.581}, "sites": [["Li", "3a", 0, 0, 0], ["Pm", "3b", 0, 0, 0.5], ["Se", "6c", 0, 0, 0.2522]], "relaxed_in": "r²SCAN", "starting_structure": "a calculated one from the Alexandria database"}, "ground_state": {"method": "r²SCAN", "program": "our DFT code", "energy_above_hull_meV_per_atom": 0, "magnetic_order_without_4f_moments": "none"}, "notes_on_the_results": {"notes": ["Part of Pm 5d lies far down, among the s bands, which pull its lower mark down to −10.0 eV, and can pull its centre too, which comes out at −2.73 eV, so neither is given as a value.", "The remaining notes are on the crystal's structure and ground state.", "Learned potentials relaxed some other structures of this formula and put them higher, and DFT didn't calculate them, so one may still be lower."]}, "run_times": {"this_property": ["Our DFT code, r²SCAN single point with density of states (4 atoms, 7×7×7 k-mesh, 16×16×16 k-mesh for the density of states): 32 s on 4 vCPUs (Intel Xeon)."]}}